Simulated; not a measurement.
{"formula": "Mg5Zn2Al", "space_group": "P6_3/mmc", "property": "orbital make-up of the electronic states", "method": {"name": "r²SCAN, with Löwdin's projections of the states", "program": "our DFT code", "known_error": "In our tests on 61 crystals, our DFT code and VASP agreed within 0.05 eV on a centre and 1 point on a share nine times in ten, but another choice of orbitals often changes a share by 10 to 60% of itself, and typically moves a centre by 0.1 eV, or by 0.3 for an early metal's d and 0.7 for a metal's p."}, "notes": ["Our DFT code projects the states on free atoms' orbitals, made orthogonal by Löwdin's method, and our own script averages over energy, so counts and shares are approximate.", "A shell's centre is the mean energy of the middle 80% of its filled states, over all its element's atoms, and its marks are the means around their 10% and 90% points. Its count includes its share of the bonds, so a formally empty shell has one too.", "In our tests against measurement (in arXiv:1505.05245 and arXiv:2007.11150), r²SCAN put the d states of Zn and Cd 1.6 to 3.2 eV too high.", "Energies are from the Fermi level, and states are counted down to −17 eV. A shell may have gaps between its marks, so its centre is a mean and needn't be a level. Weight in a distant band can pull a mark far out, and the centre too.", "Densities of states are of both spins, and are converged to about 5%, except beside narrow peaks and in dips. Those at the Fermi level are averaged over about 0.1 eV, so beside a steep edge they take in its tail."], "caution": "Some of these results are doubtful; see the notes after them.", "structure": {"cell": {"a": 4.654, "c": 17.504}, "sites": [["Mg", "2c", "1/3", "2/3", 0.25], ["Mg", "4e", 0, 0, 0.1542], ["Mg", "4f", "1/3", "2/3", 0.0503], ["Zn", "4f", "1/3", "2/3", 0.6054], ["Al", "2d", "1/3", "2/3", 0.75]], "relaxed_in": "r²SCAN", "starting_structure": "a calculated one from the Alexandria database"}, "values": {"filled_shells": {"Zn 3d": {"electrons_per_atom": 10.0, "centre_eV": -7.61, "lower_mark_eV": -7.7, "upper_mark_eV": -7.5}, "Al 3p": {"electrons_per_atom": 3.9, "centre_eV": -2.85, "lower_mark_eV": -5.9, "upper_mark_eV": -0.7}}, "states_at_the_fermi_level_per_eV_per_atom": 0.29, "mean_states_per_eV_per_atom_in_ranges_from_the_fermi_level": {"−1.5 to 0 eV": 0.35, "−0.3 to 0 eV": 0.28, "0 to 0.3 eV": 0.34, "0 to 1.5 eV": 0.34}, "shares_at_the_fermi_level_percent": {"Al 3p": 9, "the rest": 91}, "states_at_the_fermi_level_per_eV_per_atom_of_its_element": {"Zn 3d": 0.005, "Al 3p": 0.2}}, "ground_state": {"method": "r²SCAN", "program": "our DFT code", "energy_above_hull_meV_per_atom": 88, "magnetic_order": "none"}, "notes_on_the_results": {"notes": ["Within 1.5 eV of the Fermi level the density of states, per eV and atom and averaged over about 0.1 eV, is highest (0.44) at the upper end of that range. Within 1.5 eV of the Fermi level it is lowest (0.28) at −0.10 eV.", "The rest of the states lies in shells that aren't named, such as most elements' outer s, or in no orbital, as between the atoms. At the Fermi level it is so large that the named shells are a poor description. Most metals' empty p shells aren't projected on, so their neighbours' counts and shares take in part of that weight."]}, "run_times": {"this_property": ["Our DFT code, r²SCAN single point with density of states (16 atoms, 243 k-points, 1,024-point k-mesh for the density of states): 19 s on 16 vCPUs (AMD EPYC)."]}}